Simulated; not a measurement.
{"formula": "TaNb2Al2", "space_group": "P4/mbm", "property": "orbital make-up of the electronic states", "method": {"name": "r²SCAN, with Löwdin's projections of the states", "program": "our DFT code", "known_error": "In our tests on 61 crystals, our DFT code and VASP agreed within 0.05 eV on a centre and 1 point on a share nine times in ten, but another choice of orbitals often changes a share by 10 to 60% of itself, and typically moves a centre by 0.1 eV, or by 0.3 for an early metal's d and 0.7 for a metal's p."}, "notes": ["Our DFT code projects the states on free atoms' orbitals, made orthogonal by Löwdin's method, and our own script averages over energy, so counts and shares are approximate.", "A shell's centre is the mean energy of the middle 80% of its filled states, over all its element's atoms, and its marks are the means around their 10% and 90% points. Its count includes its share of the bonds, so a formally empty shell has one too.", "Energies are from the Fermi level, and states are counted down to −17 eV. A shell may have gaps between its marks, so its centre is a mean and needn't be a level. Weight in a distant band can pull a mark far out, and the centre too.", "Densities of states are of both spins, and are converged to about 5%, except beside narrow peaks and in dips. Those at the Fermi level are averaged over about 0.1 eV, so beside a steep edge they take in its tail.", "The rest of the states lies in shells that aren't named, such as most elements' outer s, or in no orbital, as between the atoms. Most metals' empty p shells aren't projected on, so their neighbours' counts and shares take in part of that weight.", "These states are calculated without spin–orbit coupling, which would split Ta 5d."], "values": {"filled_shells": {"Ta 5d": {"electrons_per_atom": 3.8, "centre_eV": -1.69, "lower_mark_eV": -4.0, "upper_mark_eV": -0.5}, "Nb 4d": {"electrons_per_atom": 4.4, "centre_eV": -1.85, "lower_mark_eV": -4.5, "upper_mark_eV": -0.6}, "Al 3p": {"electrons_per_atom": 2.2, "centre_eV": -2.65, "lower_mark_eV": -5.8, "upper_mark_eV": -1.1}}, "states_at_the_fermi_level_per_eV_per_atom": 0.33, "mean_states_per_eV_per_atom_in_ranges_from_the_fermi_level": {"−1.5 to 0 eV": 0.99, "−0.3 to 0 eV": 0.41, "0 to 0.3 eV": 0.31, "0 to 1.5 eV": 0.45}, "shares_at_the_fermi_level_percent": {"Nb 4d": 61, "Ta 5d": 25, "Al 3p": 8, "the rest": 6}, "states_at_the_fermi_level_per_eV_per_atom_of_its_element": {"Ta 5d": 0.41, "Nb 4d": 0.51, "Al 3p": 0.062}}, "structure": {"cell": {"a": 6.98, "c": 3.483}, "sites": [["Ta", "2a", 0, 0, 0], ["Nb", "4h", 0.1748, 0.6748, 0.5], ["Al", "4g", 0.3744, 0.8744, 0]], "relaxed_in": "r²SCAN", "starting_structure": "a calculated one from the Open Quantum Materials Database"}, "ground_state": {"method": "r²SCAN", "program": "our DFT code", "energy_above_hull_meV_per_atom": 11, "magnetic_order": "none"}, "notes_on_the_results": {"notes": ["Within 1.5 eV of the Fermi level the density of states, per eV and atom and averaged over about 0.1 eV, is highest (2.06) at −1.25 eV. It stays above half of that from −1.98 to −0.98 eV, which reaches beyond those 1.5 eV. Within 1.5 eV of the Fermi level it is lowest (0.29) at +0.30 eV."]}, "run_times": {"this_property": ["Our DFT code, r²SCAN single point with density of states (10 atoms, 250 k-points, 1,900-point k-mesh for the density of states): 14 s on 16 vCPUs (AMD EPYC)."]}}